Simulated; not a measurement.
{"formula": "Eu", "space_group": "Im-3m", "property": "sound speeds, the Debye temperature, and rough estimates of the thermal conductivity", "method": {"name": "Christoffel's equation for sound, starting from the crystal as relaxed in PBE", "program": "dft", "run_in": "PBE", "by_quantity": ["Debye temperature, longitudinal speed of sound, transverse speed of sound: PBE, from the elastic constants"], "in_general": "The elastic constants, from strained cells in the ground state's own method, give the speeds and the Debye temperature. Cahill's model gives the conductivity of a glass, and Slack's formula a rough one for the crystal, with no scattering calculated and the anharmonicity guessed from Poisson's ratio. In our test on 51 measured crystals, with r²SCAN's elastic constants, Slack's was typically off by a factor of 2.6, either way. The ground state's own program gives the stresses. Our own scripts fit the elastic constants to them, and apply the published formulas.", "as_run": ["These figures are from a single magnetic domain's constants, so the speeds along each axis depend on which domain that is."]}, "values": {"longitudinal_sound_speed_of_a_polycrystal_in_km/s": 2.07, "shear_sound_speed_of_a_polycrystal_in_km/s": 1.19, "Debye_mean_of_the_sound_speeds_in_km/s": 1.22, "highest_sound_speed_in_any_direction_in_km/s": 2.57, "lowest_sound_speed_in_any_direction_in_km/s": 0.57, "acoustic_impedance_of_a_polycrystal_in_MRayl": 12.4, "Debye_temperature_from_the_elastic_constants_in_K": 105, "least_lattice_thermal_conductivity_at_300_K_by_Cahill's_model_in_W/(m_K)": 0.2, "lattice_thermal_conductivity_at_300_K_by_Slack's_formula_in_W/(m_K)": null}, "structure": {"cell": {"a": 4.384}, "sites": [["Eu", "2a", 0, 0, 0]], "relaxed_in": "PBE", "starting_structure": "a measured one from the Crystallography Open Database"}, "notes_on_the_results": {"notes": ["Sound, from the elastic constants by the DFT code's PBE: in a polycrystal 2.07 km/s lengthwise and 1.19 in shear, from a bulk modulus of 14.4 GPa, a shear modulus of 8.4 GPa and a density of 5.99 g/cm³. Its acoustic impedance is 12.4 MRayl.", "The three waves' speeds in km/s are 1.77, 1.75 and 1.68 along a; 1.73, 1.72 and 1.72 along b. Over all directions they range from 0.57 to 2.57.", "Debye temperature: 105 K, from a mean speed of 1.22 km/s, which is over the single crystal's directions and weights the slowest waves most.", "Cahill's model gives 0.20 W/(m K) at 300 K for the conductivity that its lattice would have as a glass, which is roughly the least that it could have.", "In PBE it is a metal, whose electrons carry and scatter heat, so Slack's estimate is left out.", "Its magnetic order has less symmetry than the crystal. These figures are from a single magnetic domain's constants, so the speeds along each axis depend on which domain that is."]}, "run_times": {"this_calculation": ["PBE relaxation in a fixed cell for the elastic constants, 7 runs (4 atoms, 2,166 k-points, spin-polarised): from 35 s (1 step) to 87 s (2 steps) on 16 vCPUs, summing to 6.9 min."]}}